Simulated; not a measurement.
{"material": "amorphous SiO₂/largely crystalline HfO₂ with an oxide layer of 50% Sn and 50% Zr", "family": "dipole layers between amorphous silica and largely crystalline hafnia", "design": {"dopant": "Zr", "codopant": "Sn", "share": 50}, "added_cations_1e14_per_cm2": {"Sn": 3.63, "Zr": 3.63}, "method": "Learned potentials made this structure. NEP89 quenched the two films, and PET-MAD relaxed them, and then, with every mass set to 25 u, melted the middle of the stack at 5000 K, held it at 3200 K for 4.5 ps, cooled it to 1400 K in 9 ps and then to 100 K, and relaxed it. r²SCAN at 500 eV (PAW, Γ point, dipole correction) then relaxed it for up to 12 steps, towards 0.12 eV/Å. Atoms tagged 0 stayed where the potentials put them, and those tagged 2 moved as one body. The undoped stacks' and crystalline oxides' values were calculated beforehand in the DFT code, with the same PAW files. A threshold shift is the vacuum step of a blank, which is the same stack with a layer of HfO₂, less this stack's.", "check_against_measurements": "This method missed its check: for six elements, differences between mean shifts were 0.32 V off, where 0.25 was allowed and predicting no change gives 0.44. That supports a large change's direction, and not its size. The other quantities are unchecked. No measured shift was compared for Sn. No measured shift was compared for Zr.", "limits": "There is no silicon channel, gate metal or fixed charge, and the layer was put at the interface by hand. The potentials have no explicit long-range electrostatics. PET-MAD's energies favour large dipoles more than r²SCAN's do, so it probably exaggerates differences between layers. The slab's free faces can set its gap. The melt's height is fixed by an assumed volume for each oxide, which the added thickness mostly repeats.", "note": "This is one small glass. Its step scatters from glass to glass by 0.6 to 1.2 V, depending on the layer, so only the mean of many is a prediction. A state's shares are as the DFT code divides it among the atoms, and another division would give other shares.", "zero_of_the_shifts": "The blank only adds HfO₂ to HfO₂, which should shift nothing, yet its vacuum step lies 0.26 ± 0.05 V from that of the stack with no layer, for an unknown cause. So the zero of these shifts is unsure by about that much, and those from the blank were mostly more negative than the measured ones. This layer's mean shift is negative from the blank and positive from the stack with no layer, so the calculation doesn't show which way it moves a threshold.", "threshold_shift_of_all_cells_V": {"mean": -0.092, "standard_error": 0.066, "cells": 121, "mean_from_the_stack_with_no_layer": 0.193}, "r2SCAN": {"vacuum_step_hafnia_less_silica_eV": -2.542, "slab_gap_eV": 2.575, "highest_filled_state_shares": {"Si": 0.04, "O": 0.95, "Hf": 0.0, "Zr": 0.0, "Sn": 0.01}, "lowest_empty_state_shares": {"Si": 0.01, "O": 0.6, "Hf": 0.05, "Zr": 0.03, "Sn": 0.31}, "threshold_shift_V": 1.275, "largest_force_left_eV_per_angstrom": 0.075, "dopants": {"Sn": {"effective_coordination_number": 4.43, "oxygen_bond_angstrom": 1.988, "share_of_its_oxygens_on_Si": 0.5, "share_of_its_oxygens_on_Hf": 0.31}, "Zr": {"effective_coordination_number": 4.04, "oxygen_bond_angstrom": 2.009, "share_of_its_oxygens_on_Si": 0.65, "share_of_its_oxygens_on_Hf": 0.18}}, "Si_O_Si_bridges": 39, "oxygens_on_one_Si": 18, "O_O_bonds": 0}, "structure_from_the_learned_potentials": {"cell_angstrom": [10.5, 10.5, 29.0], "elements": "Si O Si O O O O O O Si O O Si O O O Si O O O Si O O O Si O O O O O Si O Si Si Si Si Si Si O O O O O Si Si O O O Si O O Si O Si Si O O Si O Si O O O O Si O O O O O Si O O O O Hf O O O O Hf O O Hf O Hf Hf O O O O O Hf O Hf O Hf O Hf Hf Hf O Hf O Hf O Hf O Hf O O Hf O O Hf O Hf O O O O O O Hf Hf Hf Hf O O O O Hf O O O O O O O O O Hf O O O O Zr O O O O O Zr Zr Sn O Zr Sn Sn O Sn O O O O O O O", "tags": "110101100111101110000000111110101111000111001001001010011001101110010001122221121222121211112112111212122211222112112211121112211222222211112212111111111111111111111111", "positions_angstrom": [[8.02, 5.831, 14.305], [6.922, 7.623, 10.708], [9.562, 9.841, 6.41], [2.079, 7.586, 13.078], [8.583, 8.67, 5.802], [10.433, 3.447, 12.485], [2.18, 2.116, 12.1], [3.155, 3.699, 7.966], [9.185, 4.072, 5.706], [3.679, 5.229, 11.408], [2.93, 8.333, 10.434], [0.919, 10.087, 12.072], [6.726, 8.663, 9.459], [2.905, 9.26, 7.698], [3.092, 0.316, 9.799], [5.821, 2.918, 10.09], [3.514, 9.362, 9.25], [1.441, 1.63, 7.401], [7.373, 2.01, 5.885], [2.531, 6.176, 7.416], [7.741, 3.559, 6.337], [5.068, 5.57, 7.695], [2.299, 7.861, 5.475], [6.284, 1.317, 8.157], [4.372, 0.247, 13.292], [1.334, 2.781, 9.676], [9.146, 8.48, 11.908], [4.625, 4.059, 11.995], [7.616, 9.944, 9.927], [8.574, 0.166, 7.427], [7.72, 7.728, 12.129], [7.752, 3.458, 7.992], [3.231, 8.04, 12.021], [6.992, 2.474, 9.066], [5.575, 2.763, 11.706], [8.784, 0.501, 10.332], [7.122, 0.737, 6.9], [2.515, 6.272, 5.798], [0.587, 4.054, 7.421], [4.862, 1.371, 12.242], [6.988, 2.842, 12.442], [3.599, 5.454, 9.832], [2.121, 0.061, 5.497], [1.067, 1.28, 5.832], [10.175, 6.904, 16.204], [4.037, 5.784, 5.321], [10.129, 0.573, 5.498], [10.248, 0.276, 9.732], [3.575, 5.255, 8.25], [0.416, 9.106, 6.922], [7.99, 6.225, 12.736], [7.108, 8.424, 6.501], [8.978, 6.821, 15.148], [5.492, 5.781, 6.135], [1.964, 9.177, 6.372], [8.977, 0.57, 12.014], [4.164, 9.266, 12.634], [1.657, 3.068, 8.137], [7.347, 8.009, 8.061], [1.545, 3.458, 12.659], [5.147, 9.052, 9.22], [6.373, 9.893, 6.342], [4.146, 6.642, 12.068], [2.166, 4.915, 12.0], [9.93, 9.767, 12.579], [0.985, 2.749, 5.123], [1.237, 5.369, 5.25], [8.217, 1.967, 9.982], [6.233, 7.219, 5.869], [6.572, 4.59, 5.809], [0.334, 4.105, 5.82], [0.302, 8.39, 16.4], [0.489, 6.961, 20.104], [2.348, 8.323, 22.056], [0.585, 3.39, 23.871], [4.096, 7.21, 22.343], [5.842, 5.803, 21.857], [0.574, 1.706, 20.277], [4.025, 1.702, 20.214], [7.601, 0.583, 23.808], [5.801, 0.428, 19.768], [4.093, 3.394, 23.87], [0.591, 0.581, 23.814], [4.09, 1.959, 22.345], [0.831, 5.93, 15.7], [0.596, 7.207, 22.35], [9.311, 5.553, 19.599], [7.588, 3.393, 23.867], [9.422, 4.044, 18.126], [9.305, 9.365, 18.213], [0.653, 9.66, 19.972], [2.364, 9.581, 18.025], [9.339, 4.542, 23.444], [4.076, 1.397, 16.803], [5.776, 5.633, 19.582], [2.335, 0.546, 21.86], [9.379, 0.23, 19.797], [3.835, 6.073, 15.207], [7.858, 2.692, 18.404], [2.338, 4.542, 23.445], [2.338, 0.328, 19.792], [5.84, 3.074, 22.05], [0.68, 8.275, 18.464], [4.089, 5.834, 23.811], [0.586, 1.956, 22.342], [4.103, 8.642, 23.871], [7.433, 8.452, 18.39], [0.556, 4.46, 20.047], [5.842, 4.544, 23.439], [7.596, 8.642, 23.869], [5.847, 8.326, 22.048], [4.093, 8.32, 18.402], [5.63, 3.129, 14.998], [9.34, 5.802, 21.864], [2.346, 5.605, 19.71], [7.438, 4.446, 19.554], [9.35, 9.795, 23.44], [9.35, 8.324, 22.056], [5.254, 4.46, 17.661], [4.136, 6.976, 20.135], [7.754, 1.708, 20.166], [0.601, 8.639, 23.877], [2.379, 7.058, 18.283], [3.936, 2.93, 18.518], [0.621, 2.993, 18.668], [7.592, 1.958, 22.338], [5.849, 9.792, 23.44], [7.68, 6.975, 19.965], [1.955, 3.882, 14.177], [5.844, 0.55, 21.857], [7.588, 5.835, 23.817], [7.596, 7.209, 22.344], [4.093, 0.583, 23.813], [2.338, 3.07, 22.059], [9.345, 0.549, 21.853], [2.333, 5.798, 21.861], [7.574, 1.309, 16.809], [5.643, 0.045, 14.457], [4.124, 4.433, 19.937], [6.82, 8.404, 13.313], [0.59, 5.831, 23.822], [2.348, 9.792, 23.445], [5.854, 2.076, 18.523], [9.339, 3.077, 22.051], [6.542, 6.224, 15.034], [4.152, 8.883, 16.204], [9.542, 10.474, 15.895], [7.426, 8.878, 16.276], [8.35, 4.301, 14.518], [2.23, 1.729, 18.372], [9.754, 9.575, 14.167], [5.799, 7.077, 18.082], [8.772, 2.727, 13.282], [2.139, 5.883, 14.226], [5.848, 1.421, 15.936], [9.584, 1.537, 18.256], [5.979, 8.435, 15.083], [5.239, 4.87, 15.74], [2.758, 10.467, 16.112], [2.272, 4.197, 18.183], [1.419, 0.988, 10.627], [9.664, 6.695, 17.816], [9.1, 1.533, 14.751], [0.888, 0.535, 16.181], [4.052, 9.686, 19.946], [5.789, 9.639, 18.206], [7.533, 9.731, 19.981], [3.13, 0.563, 14.257]]}, "structure_after_r2SCAN": {"cell_angstrom": [10.5, 10.5, 29.0], "elements": "Si O Si O O O O O O Si O O Si O O O Si O O O Si O O O Si O O O O O Si O Si Si Si Si Si Si O O O O O Si Si O O O Si O O Si O Si Si O O Si O Si O O O O Si O O O O O Si O O O O Hf O O O O Hf O O Hf O Hf Hf O O O O O Hf O Hf O Hf O Hf Hf Hf O Hf O Hf O Hf O Hf O O Hf O O Hf O Hf O O O O O O Hf Hf Hf Hf O O O O Hf O O O O O O O O O Hf O O O O Zr O O O O O Zr Zr Sn O Zr Sn Sn O Sn O O O O O O O", "tags": "110101100111101110000000111110101111000111001001001010011001101110010001122221121222121211112112111212122211222112112211121112211222222211112212111111111111111111111111", "positions_angstrom": [[8.112, 5.944, 14.166], [6.941, 7.643, 10.637], [9.562, 9.841, 6.41], [2.128, 7.683, 13.033], [8.583, 8.67, 5.802], [10.462, 3.57, 12.368], [2.201, 2.2, 12.051], [3.155, 3.699, 7.966], [9.185, 4.072, 5.706], [3.702, 5.309, 11.389], [2.958, 8.384, 10.403], [0.961, 10.155, 12.005], [6.727, 8.704, 9.419], [2.905, 9.26, 7.698], [3.109, 0.365, 9.772], [5.787, 3.044, 10.0], [3.529, 9.412, 9.217], [1.441, 1.63, 7.401], [7.373, 2.01, 5.885], [2.531, 6.176, 7.416], [7.741, 3.559, 6.337], [5.068, 5.57, 7.695], [2.299, 7.861, 5.475], [6.284, 1.317, 8.157], [4.467, 0.339, 13.137], [1.315, 2.827, 9.674], [9.226, 8.535, 11.784], [4.625, 4.13, 11.987], [7.622, 9.976, 9.898], [8.574, 0.166, 7.427], [7.801, 7.788, 12.0], [7.752, 3.458, 7.992], [3.285, 8.11, 11.973], [6.964, 2.504, 9.038], [5.576, 2.862, 11.606], [8.785, 0.547, 10.268], [7.122, 0.737, 6.9], [2.515, 6.272, 5.798], [0.587, 4.054, 7.421], [4.926, 1.42, 12.044], [6.976, 2.973, 12.353], [3.59, 5.496, 9.821], [2.121, 0.061, 5.497], [1.067, 1.28, 5.832], [10.238, 7.124, 16.026], [4.037, 5.784, 5.321], [10.129, 0.573, 5.498], [10.253, 0.354, 9.672], [3.575, 5.255, 8.25], [0.416, 9.106, 6.922], [8.083, 6.286, 12.591], [7.108, 8.424, 6.501], [9.075, 6.973, 14.948], [5.492, 5.781, 6.135], [1.964, 9.177, 6.372], [9.002, 0.628, 11.94], [4.249, 9.318, 12.584], [1.657, 3.068, 8.137], [7.347, 8.009, 8.061], [1.562, 3.533, 12.611], [5.159, 9.111, 9.191], [6.373, 9.893, 6.342], [4.202, 6.718, 12.022], [2.196, 5.01, 11.998], [9.963, 9.835, 12.475], [0.985, 2.749, 5.123], [1.237, 5.369, 5.25], [8.159, 2.004, 9.995], [6.233, 7.219, 5.869], [6.572, 4.59, 5.809], [0.334, 4.105, 5.82], [0.421, 8.587, 16.173], [0.575, 7.307, 19.84], [2.443, 8.687, 21.758], [0.68, 3.753, 23.574], [4.192, 7.573, 22.045], [5.937, 6.166, 21.559], [0.667, 2.077, 19.978], [4.114, 2.05, 19.92], [7.696, 0.946, 23.51], [5.898, 0.746, 19.473], [4.188, 3.757, 23.572], [0.686, 0.944, 23.516], [4.185, 2.322, 22.047], [0.873, 6.067, 15.663], [0.692, 7.57, 22.052], [9.379, 5.872, 19.35], [7.683, 3.756, 23.569], [9.489, 4.406, 17.851], [9.41, 9.728, 17.918], [0.732, 10.022, 19.701], [2.446, 9.883, 17.797], [9.434, 4.906, 23.147], [4.146, 1.54, 16.625], [5.871, 5.95, 19.307], [2.43, 0.91, 21.562], [9.474, 0.604, 19.498], [3.903, 6.153, 15.018], [7.941, 3.035, 18.096], [2.434, 4.905, 23.147], [2.425, 0.682, 19.502], [5.935, 3.438, 21.752], [0.767, 8.599, 18.228], [4.184, 6.197, 23.513], [0.682, 2.32, 22.045], [4.198, 9.005, 23.573], [7.548, 8.756, 18.136], [0.653, 4.808, 19.744], [5.937, 4.907, 23.141], [7.691, 9.006, 23.571], [5.942, 8.69, 21.75], [4.195, 8.634, 18.147], [5.67, 3.206, 14.838], [9.435, 6.166, 21.566], [2.449, 5.928, 19.425], [7.528, 4.775, 19.308], [9.445, 10.158, 23.142], [9.445, 8.688, 21.758], [5.41, 4.745, 17.41], [4.238, 7.31, 19.858], [7.852, 2.071, 19.864], [0.696, 9.002, 23.579], [2.467, 7.384, 18.036], [4.028, 3.25, 18.234], [0.711, 3.358, 18.347], [7.687, 2.322, 22.041], [5.944, 10.155, 23.142], [7.762, 7.314, 19.728], [1.921, 3.954, 14.148], [5.939, 0.913, 21.559], [7.683, 6.198, 23.519], [7.691, 7.573, 22.046], [4.188, 0.946, 23.515], [2.433, 3.434, 21.762], [9.44, 0.912, 21.555], [2.428, 6.162, 21.563], [7.672, 1.47, 16.649], [5.744, 0.178, 14.281], [4.22, 4.76, 19.659], [6.918, 8.507, 13.166], [0.686, 6.195, 23.524], [2.443, 10.155, 23.147], [5.941, 2.384, 18.223], [9.434, 3.44, 21.753], [6.64, 6.379, 14.87], [4.202, 9.073, 15.987], [9.593, 10.652, 15.727], [7.528, 9.073, 16.046], [8.388, 4.409, 14.426], [2.304, 2.074, 18.079], [9.766, 9.663, 14.054], [5.903, 7.395, 17.823], [8.787, 2.845, 13.111], [2.149, 5.96, 14.147], [5.932, 1.514, 15.799], [9.684, 1.91, 17.962], [6.048, 8.575, 14.903], [5.356, 4.988, 15.465], [2.802, 10.68, 15.878], [2.391, 4.541, 17.901], [1.438, 1.044, 10.583], [9.645, 7.052, 17.618], [9.1, 1.668, 14.568], [0.943, 0.751, 15.958], [4.152, 10.038, 19.668], [5.892, 9.952, 17.92], [7.641, 10.081, 19.694], [3.222, 0.74, 14.055]]}, "run_times": ["melt and quench of 2 cells with the learned potential PET-MAD, 64 runs (168 atoms): 2,034 to 7,077 s each on 4 vCPUs (AMD EPYC, Intel Xeon).", "r²SCAN relaxation, 127 runs (168 atoms): 129 to 1,223 s each on 16 vCPUs (AMD EPYC, Intel Xeon).", "HSE06 single point, 4 runs (168 atoms): 592 to 696 s each on 16 vCPUs (AMD EPYC, Intel Xeon)."]}